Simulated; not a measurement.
{"formula": "CaTcO3", "space_group": "Pnma", "property": "magnetic ground state among collinear orders", "method": {"name": "r²SCAN", "program": "dft", "known_error": "On insulators without a U in our tests, it told rightly whether a magnet has a net moment or is an antiferromagnet in 124 of 135, missed measured ordered moments by 0.4 μB on average, and gave an order to 9 of 22 that really have none. Its competing phases and elements may have used one too. Put on one zero, their energies agreed within 0.13 meV per atom in nine of ten, but about one magnetic run in fifty ended in another state."}, "notes": ["The moments are spins alone, and a site's is that within a sphere whose radius is about 0.4 of its atom's shortest bond. That holds only a third to three quarters of a 4d or 5d ion's spin."], "caution": "Some of these results are doubtful; see the notes after them.", "structure": {"cell": {"a": 5.559, "b": 7.723, "c": 5.397}, "sites": [["Ca", "4c", 0.0539, 0.25, 0.4869], ["Tc", "4a", 0, 0, 0], ["O", "4c", 0.4728, 0.25, 0.5925], ["O", "8d", 0.2041, 0.5476, 0.7007]], "relaxed_in": "r²SCAN", "starting_structure": "a measured one from the Crystallography Open Database"}, "values": {"magnetic_order": "antiferromagnetic", "kind_of_order_is_decided_in_this_method": true, "net_moment_μB_per_formula_unit": 0.0, "site_moments_μB": {"Tc": [1.53, -1.53]}, "list_of_orders": [{"order": "the ground state's order (spins opposed in all of the Tc–Tc pairs at 3.87 Å, all at 3.89 Å and none at 5.41 Å)", "energy_meV_per_magnetic_atom": -222}, {"order": "spins opposed in half of the Tc–Tc pairs at 3.87 Å, all at 3.89 Å and none at 5.41 Å", "energy_meV_per_magnetic_atom": -195}, {"order": "spins opposed in none of the Tc–Tc pairs at 3.87 Å, all at 3.89 Å and none at 5.41 Å", "energy_meV_per_magnetic_atom": -168}, {"order": "spins opposed in all of the Tc–Tc pairs at 3.87 Å, half at 3.89 Å and none at 5.41 Å", "energy_meV_per_magnetic_atom": -160}, {"order": "parallel spins", "energy_meV_per_magnetic_atom": 0}]}, "measured": ["The measured magnetic order is antiferromagnetic, by neutron diffraction (Avdeev et al., Journal of the American Chemical Society, 2011).", "A real order can be non-collinear, or repeat over a longer distance than any of the few arrangements that are calculated."], "ground_state": {"method": "r²SCAN", "program": "dft", "energy_above_hull_meV_per_atom": 0}, "notes_on_the_results": {"notes": ["By their coarse meshes of k-points, the list's energies can be several meV off.", "Spins are opposed in all of the Tc–Tc pairs at 3.87 Å and in none at 5.40 Å. The spins form alternating (110) layers, 2.3 Å apart. The pairs that O bridges at over 140° are Tc–O–Tc at 3.87 Å (150°), all opposed.", "This is the lowest state found from 18 collinear starts. The list's distances and energies, per Tc, are from rougher runs with fewer k-points, on the structure relaxed from parallel spins. With the two compared states relaxed and with the full k-points, this state lies 241 meV per Tc below parallel spins. The list leaves out further states, from −158 up. In the list, the state at 0 is a metal.", "Without a U, the gap in r²SCAN of a compound with moments on an open d shell can be several times too narrow."]}}